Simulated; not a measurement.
{"formula": "ScCoGa4", "space_group": "Cmcm", "property": "Bader charges", "method": {"name": "r²SCAN, with Bader's analysis of the density", "program": "our DFT code", "known_error": "In our tests on over 100 crystals, our DFT code's and VASP's mean charges of an element differed by 0.01 e in the median, and by about 0.3 e at most, in perchlorates, where our DFT code's match a calculation with all the electrons."}, "notes": ["Sites are numbered by element in the order of the structure's list, and are given only where an element's atoms differ by 0.05 e or more.", "A Bader charge is not an oxidation state: in a salt it's usually smaller, and in an alloy it also counts how the atoms share the space.", "Our own script averages the atoms' charges, and gives any maximum of the density on a bond between two like atoms of a non-metal or metalloid to those atoms.", "Electrons between the atoms, as in an electride, count as an atom's unless the density has a maximum there.", "The remaining notes are on the crystal's structure and ground state.", "r²SCAN puts the magnetic metals Cr, Fe and Co too low in energy beside many of their compounds, so one that has been made can seem unstable, most of all where that element is among its competing phases."], "structure": {"cell": {"a": 3.982, "b": 14.829, "c": 6.371}, "sites": [["Sc", "4c", 0, 0.3743, 0.25], ["Co", "4c", 0, 0.7226, 0.25], ["Ga", "4a", 0, 0, 0], ["Ga", "4c", 0, 0.5669, 0.25], ["Ga", "8f", 0, 0.1844, 0.0478]], "relaxed_in": "r²SCAN", "starting_structure": "a calculated one from the Alexandria database"}, "values": {"mean_charges_e": {"Sc": 1.54, "Co": -0.76, "Ga": -0.19}, "charges_of_unlike_sites_e": {"Ga1": -0.35, "Ga2": -0.2, "Ga3": -0.11}, "mean_basin_volumes_Å3": {"Sc": 11.8, "Co": 14.3, "Ga": 17.0}}, "ground_state": {"method": "r²SCAN", "program": "our DFT code", "energy_above_hull_meV_per_atom": 56, "magnetic_order": "none"}, "run_times": {"this_property": ["Our DFT code, r²SCAN single point with Bader charges (12 atoms, 480 k-points): 17 s on 16 vCPUs (AMD EPYC)."]}}